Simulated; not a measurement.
{"formula": "Ca5Cu2Ga", "space_group": "I4/mcm", "property": "phonon-limited electrical resistivity", "method": {"name": "Harmonic phonons and their coupling to the electrons by linear response in r²SCAN, without spin–orbit coupling, and then the Boltzmann equation, whose result our own script scales to the converged plasma energy", "program": "dft", "known_error": "In our tests it gave 0.35 to 1.6 times the measured resistivities of 37 compounds, and typically 0.85 times."}, "notes": ["The mesh of phonons stands for a supercell 15 Å wide. The electrons' smearing of 0.4 eV, with which the phonons were calculated, can hide a weak charge-density wave. For the sums over the Fermi surface, the phonons and their coupling were interpolated onto a much denser mesh.", "The resistivity that is given without an axis is the inverse of the conductivity's mean over directions, the mean free path is a mean too, and the plasma energy a root mean square.", "In our tests on 20 superconductors, λ in r²SCAN was typically 1.5 times the value inferred from experiment."], "caution": "Some of these results are doubtful; see the notes after them.", "values": {"resistivity_300K_microohm_cm": 58, "resistivity_by_axis_300K_microohm_cm": {"a": 57, "c": 60}, "resistivity_rise_300K_percent_per_K": 0.35, "resistivity_77K_microohm_cm": 12, "resistivity_of_8nm_wire_along_best_of_three_axes_300K_microohm_cm": 88, "current_weighted_mean_free_path_300K_nm": 5.6, "drude_lifetime_300K_fs": 14, "electronic_thermal_conductivity_by_wiedemann_franz_300K_W_per_m_K": 13, "plasma_energy_eV": 2.4, "plasma_energy_by_axis_eV": {"a": 2.5, "c": 2.4}, "root_mean_square_fermi_speed_1e6_m_per_s": 0.32, "states_of_both_spins_at_fermi_level_per_eV_per_atom": 0.6, "electron_phonon_coupling_lambda": 0.31, "transport_electron_phonon_coupling": 0.31, "phonon_energy_below_which_half_of_the_transport_coupling_lies_meV": 11, "phonon_energy_below_which_half_of_the_resistivity_at_77K_lies_meV": 9.9}, "structure": {"cell": {"a": 7.744, "c": 14.64}, "sites": [["Ca", "4c", 0, 0, 0], ["Ca", "16l", 0.175, 0.675, 0.143], ["Cu", "8h", 0.3906, 0.8906, 0], ["Ga", "4a", 0, 0, 0.25]], "relaxed_in": "r²SCAN", "starting_structure": "a calculated one from the Alexandria database"}, "ground_state": {"method": "r²SCAN", "program": "dft", "energy_above_hull_meV_per_atom": 6, "magnetic_order": "none"}, "notes_on_the_results": {"notes": ["In μΩ cm, the resistivity is 1207 times the transport coupling, λ_tr, over the square of the plasma energy in eV, times 0.98 for how fully 300 K excites the phonons, and times 0.95 for the rest: the current favours the states that scatter least, and the bands change within kT of the Fermi level. The rise with temperature and the value at 77 K are by Ziman's formula, which at 77 K lay 10 to 80% above the full Boltzmann equation in our tests.", "The wire is a square one along a, the best of three directions at right angles, whose walls scatter every electron diffusely. Wires in other directions may differ: in our two tests on cubic metals, they gave up to 7% more in NiAl, and about twice as much in ReO₃.", "The mean free path isn't scaled to the converged plasma energy, and its convergence with the mesh for the Fermi surface wasn't checked. With an eighth of the points on the mesh for the Fermi surface, the resistivity comes out within 1%, and the wire's differs by under 1%. The full mesh's density of states is within 3% of the converged one. The phonons' own mesh wasn't refined. The phonons were calculated directly at none of the wavevectors that would double the primitive cell, so an instability there could be missed."]}, "run_times": {"this_property": ["r²SCAN single point, 2 runs (16 atoms): 11 s (3×3×3 k-mesh) and 36 s (200 k-points) on 4 vCPUs (Intel Xeon).", "r²SCAN relaxation (16 atoms, 5×5×5 k-mesh, 2 steps): 14 s on 16 vCPUs (Intel Xeon).", "r²SCAN DFPT electron–phonon coupling with its ground state, Boltzmann resistivity and Eliashberg equations (16 atoms, 72 k-points, 9-point q-mesh, 1,944-point fine k- and q-mesh): 46 min on 60 vCPUs (Intel Xeon).", "Together these used 46 vCPU-hours."]}}